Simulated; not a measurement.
{"formula": "Mn3FeN", "space_group": "Cmmm", "property": "plasma frequency and Fermi velocity", "method": {"name": "r²SCAN", "program": "The DFT code and BoltzTraP2 26.3.1", "known_error": "In our tests on 28 metals, its plasma frequencies missed the measured ones by 13% in the median and were mostly too high, most of all in the magnets Fe and FeSn, at 1.7 and 2.6 times the measured."}, "notes": ["BoltzTraP2 interpolated the bands from 434 irreducible k-points. The sums over the Fermi surface are at 300 K, without spin–orbit coupling. The plasma frequency is Drude's, unscreened. All electrons are taken to have one mean free path λ, which isn't calculated. Correlations that make electrons heavier are left out.", "These are the figures of the magnetic order that is given, and can change much with that order.", "The remaining notes are on the crystal's structure and ground state.", "A non-collinear magnetic order, of which none was calculated, may be lower.", "r²SCAN can give a metal moments that are too large, or that the real one lacks, and can choose the wrong order.", "r²SCAN's large moments on Mn made several metals' volumes over 5% too large in our tests.", "r²SCAN puts the magnetic metals Cr, Fe and Co too low in energy beside many of their compounds, so this crystal's energy above the hull may be too high."], "caution": "The crystal's structure or ground state is in some doubt; see the notes after the results.", "structure": {"cell": {"a": 5.632, "b": 11.141, "c": 3.851}, "sites": [["Mn", "4e", 0.25, 0.25, 0], ["Mn", "4g", 0.2383, 0, 0], ["Mn", "4j", 0, 0.3684, 0.5], ["Fe", "4j", 0, 0.1181, 0.5], ["N", "4i", 0, 0.3711, 0]], "relaxed_in": "r²SCAN", "starting_structure": "a calculated one from the Alexandria database"}, "values": {"plasma_frequency_eV": 1.9, "rms_fermi_velocity_1e5_m_per_s": 1.82, "resistivity_times_mean_free_path_1e-16_ohm_m2": 26.7, "lowest_plasma_frequency_eV": 1.69, "highest_plasma_frequency_eV": 2.14, "resistivity_times_mean_free_path_along_best_axis_1e-16_ohm_m2": 22.2, "resistivity_times_mean_free_path_along_worst_axis_1e-16_ohm_m2": 33.8}, "ground_state": {"method": "r²SCAN", "program": "dft", "energy_above_hull_meV_per_atom": 83, "magnetic_order": "antiferromagnetic"}, "notes_on_the_results": {"notes": ["The plasma frequency is 2.14 eV along a, 1.85 along c and 1.69 along b, with a root mean square of 1.90. On their own k-mesh, these sums have 0.50 states per eV and atom at the Fermi level.", "The resistivity times λ is 22.2 × 10⁻¹⁶ Ω m² along a, 26.4 along c and 33.8 along b, with a harmonic mean of 26.7.", "The remaining notes are on the crystal's structure and ground state.", "In its magnetic order, a distortion shifts atoms by up to 0.06 Å, which is averaged out in the structure that is given."]}, "run_times": {"this_property": ["r²SCAN single point with band energies, 6 runs (20 atoms, 480 k-points, spin-polarised): from 54 s (bands at 76 k-points) to 2.6 min (bands at 320 k-points) on 16 vCPUs (AMD EPYC), summing to 11 min.", "BoltzTraP2, band interpolation and Boltzmann transport, 3 runs (20 atoms): from 4 s (14 bands, 76 irreducible k-points) to 7 s (16 bands, 434 irreducible k-points) on 4 vCPUs (AMD EPYC), summing to 16 s.", "Together these used 2.8 vCPU-hours."]}}